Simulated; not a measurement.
{"step": "Al(CH3)3F* + RuF4* → Al(CH3)2F* + Ru(CH3)F4*", "face": "RuAl(110)", "about": "Part of a network of reactions for the thermal atomic layer deposition of RuAl on itself. The slab was cut from the crystal at rev-vdW-DF2's lattice (a = 2.993 Å), and is 6.3 Å thick, with its lowest 50% of atoms held and Al and Ru outermost. In rev-vdW-DF2 its surface energy is 42% above that of the lowest face that was tried, (100), at chemical potentials midway between those of the film's equilibria with its two neighbouring solids. In rev-vdW-DF2's tests of this slab with Cl, CO and an adatom, a finer k-mesh than the energies' moved an energy of adsorption by up to 0.007 eV (0.4%), a wider cell (where the site was the same) by 0.01 eV (0.6%), and more held layers by 0.05 eV (2.7%), where the percentages are of those energies' mean size. The clean slab has no moment in rev-vdW-DF2, but r²SCAN+rVV10 has a magnetic state that is 1 meV an atom lower, which isn't used.", "method": "Plane-wave PAW DFT in our DFT code. rev-vdW-DF2 made the structures and vibrations, from starts that learned potentials proposed, and r²SCAN+rVV10, optB88-vdW and RPBE are single points on those structures. optB88-vdW is close kin to rev-vdW-DF2, so their agreement shows little, and RPBE has no dispersion, so it binds large fragments too weakly. A star marks what is adsorbed. Each fragment is alone in its cell on a clean face, where a film that grows is crowded and rough. Energies are electronic, with no zero-point energy unless they say so. The slab is Al56Ru56, with its lowest 56 atoms held, in a cell of 1.77 nm² by 25 Å, with a dipole correction. Its k-mesh is 2×2 shifted for structures and 3×3 shifted for energies, which are extrapolated from a Gaussian smearing of 0.2 eV. Each energy had a search for lower electronic states. rev-vdW-DF2's also tested for a magnet, and the other methods have spin only where it found one. Wavenumbers are with the slab held still, so by the reduced mass the stretch of a bond to one of its atoms is too low, by up to about half where that atom is much the lighter. Reactants and products are each at their lowest found, and apart, from runs that aren't among those timed here. Atoms count as bonded within 1.22 times the sum of their covalent radii plus 0.1 Å, and hollows of different stacking aren't told apart.", "search": "The learned potential PET-MAD began 18 scans and 40 guesses with the bonds half made, and refined the lowest, which it also tried at 24 other places. Another learned potential climbed from 32 copies of the lowest tops. DFT tried 3 of the lowest paths, and a lower one may exist. Moves between sites and conformers are taken to be faster than the step. One calculator jumped between all these structures, which is the likely cause of any warning on its trajectory's energy.", "known_errors": ["Against 15 barriers of small molecules on Ru, Rh, Ir and NiAl, derived from measurements (three are those of functionals that match molecular beams, one of them RPBE), the mean absolute error was 0.41 eV (46% of the mean size) in rev-vdW-DF2, 0.50 (55%) in r²SCAN+rVV10, 0.35 (39%) in optB88-vdW and 0.16 (18%) in RPBE. On average rev-vdW-DF2 put the 7 from the gas 0.56 eV (77%) too low, the 5 splittings on the surface 0.29 eV (31%) too low and the 3 recombinations 0.28 eV (22%) too high. In rev-vdW-DF2, 29 differences between them of over 0.2 eV (0.87 on average) were 58% off, and 86% had the right sign. So rev-vdW-DF2 missed our pass mark (0.2 eV and 25%, with differences under 50% off and 85% right in sign). RPBE met it. Trends between faces are barely tested. No measured case had a halogen, a precursor or a large ligand, or was on Mo or a silicide.", "In all 26 whole reactions that were checked against tabulated enthalpies (of metal halides, carbonyls and RuO₄), all four methods put the way from the gaseous precursor to the film too far uphill, by a mean 1.6 to 1.9 eV a molecule (47% to 57% of the mean size). Their spread doesn't show this error, and how it's shared among the steps is unknown.", "A random 162 steps were searched again on PET-MAD alone, about three times as hard and from another seed. In rev-vdW-DF2 its top was over 0.1 eV lower (about 14% of a typical barrier) in 24, and that much higher in 11. Only 10 of the lower ones were converged saddles that lead to the products, and those were at most 0.5 eV lower.", "As a test of the program alone, VASP made r²SCAN+rVV10 single points on the same structures for 1099 steps of smaller fragments without spin. Its barriers differed from our DFT code's by a mean 0.004 eV (0.6% of their mean size), and by at most 0.03."], "outcome": "The top is a saddle that was converged on DFT's forces, with a negative curvature along its mode. DFT relaxations from its two sides gave the structures before and after it. Those could stop at 0.05 eV/Å, so either may be a shelf and no true minimum.", "top_above_the_reactants_eV": {"rev-vdW-DF2": 1.01, "r²SCAN+rVV10": 0.88, "optB88-vdW": 0.85, "RPBE": 0.89, "range": "0.16 eV, 18% of their mean size (0.16 eV without RPBE)"}, "reaction_energy_eV": {"rev-vdW-DF2": -0.6, "r²SCAN+rVV10": -0.68, "optB88-vdW": -0.61, "RPBE": -0.69, "range": "0.09 eV, 14% of their mean size (0.08 eV without RPBE)", "signs": "agree"}, "rates": {"about": "By transition-state theory, at kT/h over the highest in free energy of the top and the two sides, with no tunnelling, diffusion or count of equivalent paths. Where two fragments meet, a constant is per site, and is to be multiplied by both coverages. The adsorbate's atoms vibrate harmonically on a rigid slab, with imaginary modes and those under 50 cm⁻¹ raised to that, which understates the entropy of what is loosely bound.", "°C": [200, 300, 400], "forward": {"rev-vdW-DF2_zero_point_change_to_the_top_eV": 0.02, "rev-vdW-DF2_prefactor_over_the_top_at_300_°C_per_s": "1.6e+13", "log10_rate_constant_per_s": {"rev-vdW-DF2": [2.2, 4.1, 5.5], "r²SCAN+rVV10": [3.5, 5.2, 6.5], "optB88-vdW": [3.8, 5.5, 6.7], "RPBE": [3.4, 5.2, 6.4], "range": [1.6, 1.4, 1.2], "range_without_RPBE": [1.6, 1.4, 1.2]}}, "backward": {"rev-vdW-DF2_zero_point_change_to_the_top_eV": -0.04, "rev-vdW-DF2_prefactor_over_the_top_at_300_°C_per_s": "8.7e+12", "log10_rate_constant_per_s": {"rev-vdW-DF2": [-3.8, -0.8, 1.2], "r²SCAN+rVV10": [-3.3, -0.5, 1.6], "optB88-vdW": [-2.2, 0.4, 2.3], "RPBE": [-3.5, -0.6, 1.4], "range": [1.6, 1.2, 1.1], "range_without_RPBE": [1.6, 1.2, 1.1]}}}, "in_rev-vdW-DF2": {"apart": {"Al(CH3)3F*": "Al to 1 Al and 1 Ru; C to 2 Ru; H to 1 Ru; F to 1 Al", "RuF4*": "Ru to 4 Al and 1 Ru; F to 1 Al (×4)", "Al(CH3)2F*": "Al to 2 Al and 2 Ru; C to 1 Ru; F to 1 Al", "Ru(CH3)F4*": "Ru to 2 Al and 1 Ru; F to 1 Al (×4)"}, "along_the_path": {"before": {"eV_against_the_top_on_the_structures_mesh": -0.85, "parting_Al1–C2_Å": 1.95, "forming_C2–Ru15_Å": 4.59, "bonded": "C to 1 Ru; F to 1 Ru; Ru to 2 Al and 1 Ru; F to 1 Al (×4)"}, "top": {"eV_against_the_top_on_the_structures_mesh": 0.0, "parting_Al1–C2_Å": 2.22, "forming_C2–Ru15_Å": 2.41, "bonded": "H to 1 Ru; F to 1 Ru; Ru to 2 Al and 1 Ru; F to 1 Al (×4)"}, "after": {"eV_against_the_top_on_the_structures_mesh": -1.74, "parting_Al1–C2_Å": 3.85, "forming_C2–Ru15_Å": 2.03, "bonded": "H to 1 Ru; F to 1 Ru; Ru to 2 Al and 1 Ru; F to 1 Al (×4)"}}, "at_the_top": {"bonds_to_the_slab_Å": {"H11–Ru(s)": [1.97], "F14–Ru(s)": [2.29], "Ru15–Ru(s)": [2.35], "Ru15–Al(s)": [3.06, 3.08], "F16–Al(s)": [1.85], "F17–Al(s)": [1.86], "F18–Al(s)": [1.84], "F19–Al(s)": [1.81]}, "own_bonds_Å": {"Al1–C2": 2.22, "Al1–C6": 1.96, "Al1–C10": 2.01, "C10–H11": 1.14, "Al1–F14": 1.78, "C2–Ru15": 2.41, "Ru15–F16": 2.09, "Ru15–F17": 2.08, "Ru15–F18": 2.15, "Ru15–F19": 2.21}, "bader_charge_e": -2.56, "bader_charges_e": {"Al1": 2.33, "C2": -0.6, "C6": -0.7, "C10": -0.64, "F14": -0.85, "Ru15": 1.02, "F16": -0.8, "F17": -0.79, "F18": -0.82, "F19": -0.83}, "work_function_eV": {"clean": 4.91, "with_it": 4.96}, "d_band_centre_of_the_bonded_atoms_when_clean_eV": -0.83, "largest_move_of_a_slab_atom_Å": 0.54, "wavenumbers_cm-1": "362i 53 60 68 75 93 97 100 106 114 130 132 150 169 182 199 201 225 227 231 264 282 316 319 327 336 379 392 398 446 500 543 554 604 641 658 688 739 797 930 1054 1173 1259 1288 1371 1388 1401 1405 2508 2933 2979 2987 3001 3011 3044 3148 3180", "structure_Å": "Al1 0.00 0.00 3.74; C2 -0.80 2.07 3.89; H3 -0.56 2.58 4.82; H4 -1.79 1.64 3.77; H5 0.01 2.02 3.15; C6 1.03 -0.45 5.34; H7 1.54 -1.42 5.21; H8 1.80 0.30 5.56; H9 0.38 -0.53 6.23; C10 -1.36 -1.25 2.95; H11 -0.91 -1.26 1.90; H12 -1.33 -2.28 3.34; H13 -2.40 -0.90 2.91; F14 1.08 0.22 2.34; Ru15 -1.29 3.54 2.04; F16 -3.33 3.94 2.25; F17 -0.96 5.58 2.26; F18 0.83 3.21 1.79; F19 -1.79 1.43 1.60; Ru(s) -1.29 -1.75 0.03; Ru(s) 1.23 0.03 0.06; Al(s) -1.22 6.21 0.53; Al(s) -3.84 4.37 0.53; Ru(s) -1.39 3.69 -0.31; Al(s) 1.22 2.65 0.08; Al(s) -1.25 0.83 -0.03"}}, "notes": ["Whatever has over nine atoms other than H is in a wider cell than the rest. Each energy is taken against its own cell's clean slab.", "Past the top further bonds part, to give Al(CH3)2F2* + Ru(CH3)F3*, so the path doesn't end at the equation's products, and any backward rate follows only from detailed balance."], "notes_on_the_results": {"doubts": ["Al(CH3)3F* is 0.11 eV higher in rev-vdW-DF2 in the lowest pose found with no bond past the usual limit.", "RuF4* has a moment, but r²SCAN+rVV10 would make the whole slab a magnet. So that method ran without spin, and its energy includes rev-vdW-DF2's change with spin, of -0.00 eV."]}, "run_times": ["a search for a fragment's poses with the learned potential PET-MAD (126 atoms): 982 s on 16 vCPUs (AMD EPYC).", "a search for a step's saddles with the learned potential PET-MAD (131 atoms): 2,275 s on 16 vCPUs (Intel Xeon).", "rev-vdW-DF2 search for a saddle and its ends in our DFT code, with the learned potential PET-MAD choosing the steps (131 atoms): 6,419 s on 16 vCPUs (AMD EPYC).", "rev-vdW-DF2 relaxation of a slab in our DFT code (112 atoms): 59 s on 16 vCPUs (Intel Xeon).", "rev-vdW-DF2 single point on a slab in our DFT code, with a search for lower electronic states, 3 runs (112 to 131 atoms): 43 to 1,091 s each on 16 vCPUs (AMD EPYC, Intel Xeon).", "r²SCAN+rVV10 single point on a slab in our DFT code, with a search for lower electronic states, 2 runs (112 to 131 atoms): 177 to 410 s each on 16 vCPUs (AMD EPYC, Intel Xeon).", "optB88-vdW single point on a slab in our DFT code, with a search for lower electronic states, 2 runs (112 to 131 atoms): 191 to 302 s each on 16 vCPUs (Intel Xeon).", "RPBE single point on a slab in our DFT code, with a search for lower electronic states, 2 runs (112 to 131 atoms): 69 to 110 s each on 16 vCPUs (AMD EPYC, Intel Xeon).", "searches for saddles and their ends with a learned potential, and not DFT (131 atoms): 30 s on one shared H100.", "rev-vdW-DF2 force constants of an adsorbate by finite differences in our DFT code, 4 runs (131 atoms): 1,116 to 1,734 s each on 16 vCPUs (Intel Xeon)."]}